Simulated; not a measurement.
{"formula": "GaTi5S8", "space_group": "Cm", "property": "electric field gradients and quadrupole couplings", "method": {"name": "r²SCAN", "program": "dft", "known_error": "In our tests on 74 crystals, none a known magnet or with a U, 83 quadrupole couplings lay typically 10% from the measured ones, but small ones can be far off, and in four salts with nearly degenerate d orbitals Fe's Mössbauer splittings were mostly 1.6 to 3 times too large."}, "notes": ["The gradients are for atoms at rest. Vzz is the tensor's principal value of largest size. A coupling is the size of eQVzz/h, for the isotope's tabulated quadrupole moment Q (Stone, IAEA, INDC(NDS)-0833, 2021). A site's number counts its element's sites in the structure's order.", "The gradients are those of the magnetic state, whose order, uneven filling of the orbitals or slight distortion can give a site a gradient or an asymmetry that the structure's symmetry forbids. Where it makes a site's atoms differ, the largest is given. An NQR line leaves out the hyperfine field of that order, which would split it.", "The remaining notes are on the crystal's structure and ground state.", "Without a U, r²SCAN can turn an insulating sulfide or selenide with moments into a metal, as r²SCAN did GaV₄S₈ in our tests, though most such metals had no gap in HSE06 either.", "r²SCAN can give a metal moments that are too large, or that the real one lacks, and can choose the wrong order."], "caution": "Some of these results are doubtful; see the notes after them.", "values": {"sites": {"Ga": {"Vzz_1e21_V_per_m2": 1.65, "asymmetry": 0.05, "Vzz_axis": "at 87° to its shortest bond (to S)", "isotope": "69Ga", "quadrupole_coupling_size_MHz": 6.83, "highest_NQR_line_MHz": 3.42}, "Ti1": {"Vzz_1e21_V_per_m2": -3.44, "asymmetry": 0.06, "isotope": "49Ti", "quadrupole_coupling_size_MHz": 20.5, "highest_NQR_line_MHz": 4.4}, "Ti2": {"Vzz_1e21_V_per_m2": -2.14, "asymmetry": 0.76, "isotope": "49Ti", "quadrupole_coupling_size_MHz": 12.8, "highest_NQR_line_MHz": 2.57}, "Ti3": {"Vzz_1e21_V_per_m2": -2.5, "asymmetry": 0.1, "isotope": "49Ti", "quadrupole_coupling_size_MHz": 15.0, "highest_NQR_line_MHz": 3.2}, "Ti4": {"Vzz_1e21_V_per_m2": 1.19, "asymmetry": 0.72, "isotope": "49Ti", "quadrupole_coupling_size_MHz": 7.11, "highest_NQR_line_MHz": 1.44}, "Ti5": {"Vzz_1e21_V_per_m2": -2.84, "asymmetry": 0.01, "isotope": "49Ti", "quadrupole_coupling_size_MHz": 16.9, "highest_NQR_line_MHz": 3.63}, "S1": {"Vzz_1e21_V_per_m2": 1.33, "asymmetry": 0.49, "isotope": "33S", "quadrupole_coupling_size_MHz": 2.23, "highest_NQR_line_MHz": 1.16}, "S2": {"Vzz_1e21_V_per_m2": -2.67, "asymmetry": 0.29, "isotope": "33S", "quadrupole_coupling_size_MHz": 4.47, "highest_NQR_line_MHz": 2.27}, "S3": {"Vzz_1e21_V_per_m2": 0.35, "asymmetry": 0.78, "isotope": "33S", "quadrupole_coupling_size_MHz": 0.594, "highest_NQR_line_MHz": 0.326}, "S4": {"Vzz_1e21_V_per_m2": -1.17, "asymmetry": 0.38, "isotope": "33S", "quadrupole_coupling_size_MHz": 1.97, "highest_NQR_line_MHz": 1.01}, "S5": {"Vzz_1e21_V_per_m2": -1.58, "asymmetry": 0.74, "isotope": "33S", "quadrupole_coupling_size_MHz": 2.65, "highest_NQR_line_MHz": 1.44}, "S6": {"Vzz_1e21_V_per_m2": -1.62, "asymmetry": 0.92, "isotope": "33S", "quadrupole_coupling_size_MHz": 2.72, "highest_NQR_line_MHz": 1.54}, "S7": {"Vzz_1e21_V_per_m2": -2.5, "asymmetry": 0.07, "isotope": "33S", "quadrupole_coupling_size_MHz": 4.19, "highest_NQR_line_MHz": 2.1}, "S8": {"Vzz_1e21_V_per_m2": 1.41, "asymmetry": 0.51, "isotope": "33S", "quadrupole_coupling_size_MHz": 2.37, "highest_NQR_line_MHz": 1.23}}}, "structure": {"cell": {"a": 17.797, "b": 3.429, "c": 8.909, "beta": 104.21}, "sites": [["Ga", "2a", 0, 0, 0], ["Ti", "2a", 0.1254, 0, 0.4227], ["Ti", "2a", 0.1656, 0, 0.7785], ["Ti", "2a", 0.4576, 0, 0.4308], ["Ti", "2a", 0.7534, 0, 0.0754], ["Ti", "2a", 0.7968, 0, 0.4374], ["S", "2a", 0.0353, 0, 0.5913], ["S", "2a", 0.2184, 0, 0.2601], ["S", "2a", 0.2961, 0, 0.9296], ["S", "2a", 0.37, 0, 0.5993], ["S", "2a", 0.5472, 0, 0.2567], ["S", "2a", 0.6207, 0, 0.9286], ["S", "2a", 0.701, 0, 0.5977], ["S", "2a", 0.8836, 0, 0.2642]], "relaxed_in": "r²SCAN", "starting_structure": "a guess, made by putting other elements into another crystal's structure, and relaxing or resizing it with learned potentials"}, "ground_state": {"method": "r²SCAN", "program": "dft", "energy_above_hull_meV_per_atom": 71, "magnetic_order": "antiferromagnetic", "kind_of_order_is_decided_in_this_method": false}, "notes_on_the_results": {"notes": ["By Löwdin's projections, Ga's p orbital along the axis of Vzz holds 0.30 electrons, and the two across it 0.34 each on average. These counts move charge from anions to cations, so they compare only between sites with like neighbours, and to about 0.03 electron. In our tests an imbalance of under 0.2 electron followed the gradient poorly.", "At Ti1, Ti2, Ti3, Ti4, Ti5, S1, S2, S3, S4, S5, S6, S7 and S8, a coarser mesh of k-points may change the gradient by up to a quarter, or by 0.04 × 10²¹ V/m² where it is small.", "Where the asymmetry is near 1, Vzz's sign and axis say little.", "The remaining notes are on the crystal's structure and ground state.", "The magnetic order is undecided, since the lowest states are too close to rank with confidence."]}, "run_times": {"this_property": ["r²SCAN single point with electric field gradients, 2 runs (28 atoms, spin-polarised): 2.5 min (96 k-points) and 5.3 min (225 k-points) on 16 vCPUs (AMD EPYC).", "r²SCAN single point (28 atoms, 225 k-points, spin-polarised): 4.7 min on 16 vCPUs (AMD EPYC).", "Together these used 3.3 vCPU-hours."]}}